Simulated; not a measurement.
{"formula": "YS", "space_group": "Fm-3m", "property": "relaxed structure and ground state", "method": {"name": "r²SCAN+rVV10", "program": "dft", "in_general": "The crystal is relaxed with density functional theory in a plane-wave PAW code, using r²SCAN+rVV10, with spin. That is r²SCAN, a meta-GGA functional, with the nonlocal rVV10 term for dispersion forces. DFT starts from a learned potential's guess (PET-MAD or PET-OMat) where that lies near the starting structure, and from the starting structure too where the guess goes far. A few collinear magnetic orders are tried wherever a moment survives, and the relaxation keeps the starting symmetry unless such an order lowers it. All this is at 0 K, for perfectly ordered crystals, without zero-point energy, spin–orbit coupling or a Hubbard U."}, "structure": {"cell": {"a": 5.508}, "sites": [["Y", "4a", 0, 0, 0], ["S", "4b", 0.5, 0.5, 0.5]], "relaxed_in": "r²SCAN+rVV10", "starting_structure": "a measured one from the Crystallography Open Database", "before_relaxation": {"space_group": "Fm-3m", "cell": {"a": 5.487}, "sites": [["Y", "4a", 0, 0, 0], ["S", "4b", 0.5, 0.5, 0.5]]}}, "values": {"volume_Å3_per_atom": 20.89, "density_g_per_cm3": 4.81, "formation_energy_eV_per_atom": -2.308, "cohesive_energy_eV_per_atom": 6.02, "band_gap_eV": 0.0, "magnetic_order": "none"}, "measured": ["Measured at an unlisted temperature: a = 5.487 Å (High Temperature Science 2, 398, 1970; COD 1539528). The relaxed volume is 1.1% larger."], "notes_on_the_results": {"notes": ["Relaxed YS: space group Fm-3m, 2 atoms in the primitive cell, 20.89 Å³ per atom, 4.81 g/cm³", "Neighbours: Y has 6 S at 2.75 Å [YS₆ octahedron]. S has 6 Y at 2.75 Å. The shortest Y–Y distance is 3.89 Å.", "Formation energy: −2.308 eV per atom, from hcp Y (space group P6_3/mmc, ferromagnetic in r²SCAN+rVV10, unlike the real metal; the moments lower it by about 40 meV per atom) and orthorhombic S₈ (space group Fddd).", "Magnetism: no moments. No lower state came from starting with parallel spins.", "Band gap (r²SCAN+rVV10): none, so it is a metal. The density of states at the Fermi level, averaged over about 0.1 eV, is 0.44 per eV per atom."]}, "run_times": {"this_calculation": ["r²SCAN+rVV10 single point, 4 runs (2 atoms): from 2 s (11×11×11 k-mesh, light settings) to 6 s (11×11×11 k-mesh, spin-polarised, light settings) on 4 vCPUs, summing to 17 s.", "r²SCAN+rVV10 relaxation, 2 runs (2 atoms): 11 s (13×13×13 k-mesh, 5 steps) and 11 s (17×17×17 k-mesh, 4 steps) on 4 vCPUs.", "r²SCAN+rVV10 single point with band energies (2 atoms, 1,024 k-points, bands at 177 k-points): 3 s on 4 vCPUs (AMD EPYC).", "Together these used 2.8 vCPU-minutes."]}}